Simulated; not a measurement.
{"formula": "Sc6Ge2Te3Se", "space_group": "C2/m", "property": "Bader charges", "method": {"name": "r²SCAN, with Bader's analysis of the density", "program": "our DFT code", "known_error": "In our tests on over 100 crystals, our DFT code's and VASP's mean charges of an element differed by 0.01 e in the median, and by about 0.3 e at most, in perchlorates, where our DFT code's match a calculation with all the electrons."}, "notes": ["A Bader charge is not an oxidation state: in a salt it's usually smaller, and in an alloy it also counts how the atoms share the space.", "Our own script averages the atoms' charges, and gives any maximum of the density on a bond between two like atoms of a non-metal or metalloid to those atoms.", "Electrons between the atoms, as in an electride, count as an atom's unless the density has a maximum there.", "The values leave out spin–orbit coupling."], "values": {"mean_charges_e": {"Sc": 1.59, "Ge": -2.0, "Te": -1.34, "Se": -1.52}, "mean_basin_volumes_Å3": {"Sc": 12.0, "Ge": 32.1, "Te": 37.2, "Se": 30.6}}, "structure": {"cell": {"a": 17.662, "b": 4.001, "c": 8.126, "beta": 104.37}, "sites": [["Sc", "4i", 0.164, 0, 0.6085], ["Sc", "4i", 0.1742, 0, 0.0645], ["Sc", "4i", 0.4883, 0, 0.2594], ["Ge", "4i", 0.333, 0, 0.1672], ["Te", "2a", 0, 0, 0], ["Te", "4i", 0.3363, 0, 0.6654], ["Se", "2c", 0, 0, 0.5]], "relaxed_in": "r²SCAN", "starting_structure": "a calculated one from the Alexandria database"}, "ground_state": {"method": "r²SCAN", "program": "our DFT code", "energy_above_hull_meV_per_atom": 8, "magnetic_order": "none"}, "run_times": {"this_property": ["Our DFT code, r²SCAN single point with Bader charges (12 atoms, 288 k-points): 19 s on 16 vCPUs (AMD EPYC)."]}}